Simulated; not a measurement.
{"formula": "Fe4InSb12", "space_group": "Im-3", "property": "relaxed structure and formation energy", "method": {"name": "r²SCAN", "program": "dft", "known_error": "On magnetic metals in our tests, it missed measured formation enthalpies by 0.08 eV per atom and volumes by 2% on average. Its competing phases and elements may have used any of our builds. Put on one zero, their energies agreed within 0.13 meV per atom in nine of ten, but about one magnetic run in fifty ended in another state."}, "notes": ["A learned potential took the relaxation's first steps, and DFT finished it. No distortion of lower symmetry was looked for, except any that an order of spins or orbitals brings, so the crystal may be unstable against one.", "The values with spin–orbit coupling rest on a further run, with no atom moved and the spins started along c. All the others leave it out.", "The hull is built from a list of measured and predicted phases of these elements, in the same method. Most of those were relaxed by a learned potential and then loosely by DFT, which in a few left the potential's cell as it was.", "In our tests the cohesive energies of 22 transition metals missed by 0.4 eV per atom on average, and a compound carries its elements' errors in proportion.", "The states at the Fermi level are averaged over about 0.1 eV.", "Our list of phases has no other structure of this formula, so none was compared.", "r²SCAN puts the magnetic metals Cr, Fe and Co too low in energy beside many of their compounds, so one that has been made can seem unstable, most of all where that element is among its competing phases. In our tests, the formation energies of CoSb, Co₂P, Zr₂Co, HfCo₂, FeGe, FeSi and Cr₃Si lay about 0.1 to 0.2 eV per atom above measured ones, but those of Pt's alloys with Cr or Fe (CrPt₃, FePt, FePt₃ and Fe₃Pt) lay about as far below.", "r²SCAN can give a metal moments that are too large, or that the real one lacks, and can choose the wrong order."], "values": {"formation_energy_eV_per_atom": 0.049, "energy_above_hull_meV_per_atom": 78, "cohesive_energy_eV_per_atom": 2.99, "band_gap_eV": 0.0, "states_at_fermi_level_per_eV_per_atom": 0.21, "unenhanced_sommerfeld_coefficient_mJ_per_K2_per_mol_of_atoms": 0.49, "density_g_per_cm3": 7.56, "volume_Å3_per_atom": 23.25, "magnetic_order": "antiferromagnetic", "kind_of_order_is_decided_in_this_method": true, "net_moment_μB_per_formula_unit": 0.0, "formation_energy_with_spin_orbit_eV_per_atom": 0.052, "band_gap_with_spin_orbit_eV": 0.0, "states_at_fermi_level_with_spin_orbit_per_eV_per_atom": 0.21, "dimensions_of_bonding": 3, "is_polar": false, "nearest_neighbours_Å": {"Fe–Sb": 2.59, "In–Sb": 3.45}, "neighbours": {"Fe": "6 Sb at 2.59 Å [octahedron, angles 85 to 95°]", "In": "12 Sb at 3.45 Å [distorted icosahedron]", "Sb": "2 Fe at 2.59 Å (126° apart), 2 Sb at 2.93 and 2.99 Å and 1 In at 3.45 Å"}, "lowest_mixture_of_other_formulas": [{"formula": "Sb", "share_of_atoms": 0.647}, {"formula": "Fe", "share_of_atoms": 0.235}, {"formula": "InSb", "space_group": "F-43m", "share_of_atoms": 0.118, "formation_energy_eV_per_atom": -0.249, "structure_is_from": "the Materials Project"}], "energy_above_that_mixture_meV_per_atom": 78}, "structure": {"cell": {"a": 9.246}, "sites": [["Fe", "8c", 0.25, 0.25, 0.25], ["In", "2a", 0, 0, 0], ["Sb", "24g", 0, 0.1583, 0.3383]], "relaxed_in": "r²SCAN", "before_relaxation": {"source": "a calculated one from the Alexandria database", "space_group": "Im-3", "cell": {"a": 9.223}, "sites": [["Fe", "8c", 0.25, 0.25, 0.25], ["In", "2a", 0, 0, 0], ["Sb", "24g", 0, 0.1611, 0.3339]]}}, "notes_on_the_results": {"notes": ["The formation energy is relative to ferromagnetic bcc Fe, tetragonal In and rhombohedral Sb.", "The relaxed crystal is itself among the listed phases, one from Alexandria."]}, "run_times": {"relaxation_and_ground_state": ["The learned potential PET-OMat, first guess at the structure, which DFT may not use (17 atoms): 11 s on 4 vCPUs (AMD EPYC).", "r²SCAN single point, 6 runs (17 atoms): from 12 s (5×5×5 k-mesh, light settings) to 33 s (5×5×5 k-mesh, spin-polarised, light settings) on 4 vCPUs (AMD EPYC), summing to 2.2 min.", "r²SCAN single point, 8 runs (spin-polarised, light settings): from 11 s (17 atoms, 5×5×5 k-mesh) to 29 s (34 atoms, 54 k-points) on 16 vCPUs, summing to 2.5 min.", "r²SCAN relaxation, 10 runs (spin-polarised): from 17 s (17 atoms, 256 k-points, 2 steps) to 56 s (34 atoms, 108 k-points, 3 steps) on 16 vCPUs (AMD EPYC), summing to 5.3 min.", "r²SCAN single point with band energies (34 atoms, 108 k-points, bands at 32 k-points, spin-polarised): 74 s on 16 vCPUs (AMD EPYC).", "r²SCAN single point with density of states (34 atoms, 32 k-points, 256-point k-mesh for the density of states, spin-polarised): 30 s on 16 vCPUs (AMD EPYC).", "r²SCAN+SOC single point with density of states (34 atoms, 32 k-points, 256-point k-mesh for the density of states): 4.7 min on 16 vCPUs (AMD EPYC).", "Together these used 4.0 vCPU-hours."]}}